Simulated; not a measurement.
{"material": "amorphous Sb₂₀Ge₁₈Se₆₂", "nominal_atomic_percent": {"Ge": 18.0, "Sb": 20.0, "Se": 62.0}, "how_its_cells_were_made": "A learned potential (a NEP) cooled 6 melts of about 100 atoms (starting temperature 1200 K) at 0.7 K/ps, under 0.3 GPa, and another, PET-MAD, annealed them. VASP, in r²SCAN+rVV10 without spin, then relaxed each glass's atoms and volume at 0 K. The melts were cooled under a load, which was chosen to bring six trial glasses near their measured densities. So fast a quench leaves more disorder than a real glass has, and the composition may really crystallise or unmix.", "cell": "Number 1 of 6. One cell's values scatter about the glass's.", "atoms_in_the_cell": {"Ge": 18, "Sb": 20, "Se": 62}, "structure": {"method": "A learned potential's quench, last relaxed in r²SCAN+rVV10 by our DFT code.", "cubic_cell_side_angstrom": 14.502, "positions_angstrom": {"Ge": [[11.65, 1.32, 6.03], [4.08, 9.88, 7.17], [1.95, 5.65, 0.72], [0.39, 7.54, 11.91], [9.82, 3.42, 0.8], [0.63, 10.35, 5.75], [5.07, 0.69, 10.21], [9.81, 4.26, 4.84], [7.51, 0.52, 12.08], [4.97, 6.77, 1.28], [7.37, 7.79, 12.68], [10.09, 10.57, 2.91], [13.06, 12.84, 7.71], [6.42, 7.82, 9.7], [7.53, 11.06, 5.24], [2.57, 0.15, 2.41], [9.61, 3.41, 11.7], [0.91, 1.72, 0.27]], "Sb": [[11.77, 7.88, 4.54], [10.0, 0.79, 3.03], [1.51, 2.12, 11.48], [11.6, 6.38, 11.38], [2.04, 12.29, 14.1], [6.46, 11.51, 1.98], [8.68, 10.39, 8.53], [9.86, 13.13, 14.22], [4.37, 3.23, 3.6], [1.54, 2.32, 7.76], [2.38, 13.24, 8.08], [9.51, 7.0, 1.46], [11.77, 11.75, 10.92], [0.03, 5.87, 6.13], [13.59, 8.75, 8.64], [5.15, 3.95, 8.16], [3.41, 6.79, 4.21], [8.86, 2.35, 8.05], [3.29, 9.22, 11.46], [14.23, 11.93, 2.61]], "Se": [[9.71, 1.05, 11.39], [14.25, 2.09, 9.63], [6.73, 9.64, 11.26], [11.65, 12.47, 2.72], [14.35, 3.33, 6.06], [8.24, 7.84, 8.21], [11.05, 13.21, 8.87], [3.43, 0.88, 4.45], [6.34, 11.33, 7.24], [12.05, 2.11, 3.83], [13.64, 14.47, 6.13], [5.81, 6.09, 3.44], [0.22, 12.53, 9.34], [0.73, 9.8, 11.29], [2.72, 4.16, 9.21], [14.31, 11.02, 0.19], [13.32, 5.91, 3.84], [3.72, 4.17, 5.99], [5.91, 2.26, 11.79], [9.67, 7.77, 13.17], [1.53, 8.71, 7.16], [11.11, 9.47, 9.84], [9.4, 11.96, 11.91], [11.86, 3.91, 12.17], [11.48, 8.69, 1.81], [2.02, 12.23, 5.6], [11.32, 5.2, 1.17], [7.42, 13.02, 3.87], [3.73, 11.34, 9.22], [9.67, 10.51, 6.08], [4.42, 7.7, 8.51], [0.34, 3.94, 14.37], [9.59, 0.22, 5.84], [8.89, 4.48, 9.74], [7.74, 3.92, 6.28], [2.92, 14.43, 10.85], [0.17, 9.49, 3.6], [14.49, 0.56, 12.94], [4.32, 4.84, 0.18], [6.63, 9.53, 3.65], [6.46, 8.35, 0.31], [2.95, 12.33, 2.08], [11.14, 1.54, 0.53], [5.28, 1.33, 7.94], [7.53, 14.32, 14.36], [3.24, 8.22, 2.03], [8.46, 3.12, 2.79], [12.87, 10.8, 6.46], [8.76, 10.89, 0.73], [6.29, 6.12, 11.4], [6.58, 13.41, 10.61], [2.12, 4.61, 3.2], [14.12, 6.37, 9.96], [3.3, 1.37, 0.51], [9.38, 6.75, 4.37], [2.52, 6.79, 12.47], [12.28, 6.85, 7.23], [11.37, 2.95, 7.72], [13.07, 7.32, 13.35], [3.8, 10.46, 13.7], [8.21, 3.93, 13.61], [0.24, 0.66, 2.29]]}}, "density": {"method": "The volume that VASP's r²SCAN+rVV10 gave after the learned potential's quench.", "known_error": "It was about 4% under the measured density in 32 chalcogenide glasses and films.", "g_per_cm3": 4.7}, "thermal_conductivity": {"method": "Calculated by the harmonic theory of Allen and Feldman, in r²SCAN+rVV10 without spin, by our plane-wave PAW DFT code. That relaxed the cell's atoms again at its volume, to 0.003 eV/Å, and found its force constants by perturbation theory, at 300 eV and Γ. They were interpolated to 4×4×4 wavevectors, with the long-ranged forces of the Born charges. A mode's diffusivity sums its couplings to the others by the heat flux, and we gave that sum's delta function a Gaussian's standard deviation of 0.37 meV, which is four spacings of the lower half of the modes. The modes have Bose–Einstein statistics, and the structure is frozen at every temperature. Anharmonicity, the long free paths of sound waves, any electrons' heat and a film's interfaces are left out.", "known_error": "It usually reads low, and it failed its check on changes. For about 35 chalcogenide glasses and films at room temperature, it gave a median of about 0.75 of the measured value, and 0.6 to 1.15 for eight in ten. Most bulk selenides read about 0.7, as did Ge₂Sb₂Te₅, the best-measured film, while one laboratory's films and two Te-rich glasses mostly read high. It followed the changes among bulk Ge–Ga–Se glasses, but among like tellurides it did worse than assuming none. Other temperatures are unchecked, and many such glasses soften or crystallise below 600 K.", "at_300_k_w_per_m_k": 0.163, "along_x_y_and_z_at_300_k_w_per_m_k": [0.175, 0.139, 0.177], "by_temperature_w_per_m_k": {"100 K": 0.146, "150 K": 0.156, "200 K": 0.16, "250 K": 0.162, "300 K": 0.163, "400 K": 0.165, "500 K": 0.165, "600 K": 0.166}}, "dielectric_response": {"method": "Perturbation theory in r²SCAN+rVV10 by our DFT code, on one shifted k-point, with the ions' part from the harmonic modes at Γ. One soft mode can dominate that part in a cell.", "known_error": "These weren't checked against measurements, and defect levels in a quenched cell's gap can inflate them. In 99 chalcogenide cells the electronic constant was a median 6% above that of a method in VASP, and the static one 9%. In this cell, the program warned that the k-points may be too few for this response.", "electronic_dielectric_constant": 8.23, "static_dielectric_constant": 24.5, "mean_born_charges_e": {"Ge": 2.49, "Sb": 3.07, "Se": -1.71}}, "run_times": ["r²SCAN+rVV10 relaxation, perturbation theory with a field and Allen–Feldman sums in our DFT code (100 atoms): 1,343 s on 16 vCPUs (AMD EPYC)."]}